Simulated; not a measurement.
{"formula": "ScNbSi2O8", "space_group": "I-4m2", "property": "electronic permittivity and Born charges", "method": {"name": "HSE06 perturbation theory, with the ions held, on the structure from r²SCAN", "program": "dft", "known_error": "In our tests of HSE06 on 19 crystals without moments, the electronic permittivity was typically 2% from the measured one, and at worst 35% too low."}, "notes": ["The indices and the reflectance, at normal incidence, hold well below the gap and above the vibrations, and the polarisability is by Clausius and Mossotti's relation. A single permittivity is a mean over directions, and the single index and the reflectance follow from the mean electronic permittivity. The principal indices are listed lowest first, and the birefringence is their spread.", "Tensors have x along a and y in the plane of a and b, and a Born tensor is that of the atom at its site's listed position, with a row for each direction of the field. An element's sites are numbered in the structure's order.", "The structure's stability wasn't tested in HSE06.", "The remaining notes are on the crystal's structure and ground state.", "In a wide-gap oxide of Ti, V, Nb, Ta, Mo or W, the gap in r²SCAN is typically 0 to 15% below the measured edge of absorption, by our tests."], "values": {"electronic_permittivity": 4.05, "refractive_index": 2.01, "principal_refractive_indices": [1.989, 1.989, 2.06], "birefringence": 0.071, "reflectance_below_the_gap": 0.113, "electronic_polarisability_Å3_per_formula_unit": 15.0, "electronic_permittivity_tensor": [[3.95, 0, 0], [0, 3.95, 0], [0, 0, 4.24]], "born_charges_e": [{"site": "Sc", "mean": 3.98, "tensor": [[4.36, 0, 0], [0, 4.36, 0], [0, 0, 3.21]]}, {"site": "Nb", "mean": 6.13, "tensor": [[6.34, 0, 0], [0, 6.34, 0], [0, 0, 5.73]]}, {"site": "Si1", "mean": 4.17, "tensor": [[4.1, 0, 0], [0, 4.1, 0], [0, 0, 4.31]]}, {"site": "Si2", "mean": 3.37, "tensor": [[2.61, 0, 0], [0, 2.61, 0], [0, 0, 4.88]]}, {"site": "O1", "mean": -2.36, "tensor": [[-3.85, 0, -0.76], [0, -1.25, 0], [-0.49, 0, -1.97]]}, {"site": "O2", "mean": -2.05, "tensor": [[-2.52, 0, -0.02], [0, -1.08, 0], [0.1, 0, -2.56]]}]}, "structure": {"cell": {"a": 6.491, "c": 5.913}, "sites": [["Sc", "2a", 0, 0, 0], ["Nb", "2c", 0, 0.5, 0.25], ["Si", "2b", 0, 0, 0.5], ["Si", "2d", 0, 0.5, 0.75], ["O", "8i", 0.1924, 0, 0.6754], ["O", "8i", 0.3184, 0, 0.0621]], "relaxed_in": "r²SCAN", "starting_structure": "a calculated one from the Alexandria database"}, "ground_state": {"method": "r²SCAN", "program": "dft", "energy_above_hull_meV_per_atom": 44, "magnetic_order": "none"}, "run_times": {"this_property": ["HSE06 single point (12 atoms, 3×3×3 k-mesh): 12 s on 16 vCPUs (Intel Xeon).", "HSE06 DFPT permittivity and Born charges with their ground state (12 atoms, 3×3×3 k-mesh, further k-points of its own for the field's response): 45 s on 16 vCPUs (Intel Xeon).", "Together these used 15 vCPU-minutes."]}}